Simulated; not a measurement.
{"property": "hyperfine couplings of a paramagnetic defect, as ESR and ENDOR would see them", "host": "α-Al₂O₃", "formula": "Al2O3", "defect": "Ca on a site of Al next to N on a site of O", "symbol": "Ca_Al–N_O", "charge": -1, "spin_S": "1/2", "method": "Every coupling is calculated by DFT, and not measured, in the plane-wave PAW program VASP 6.6.1 (a patched build), with the tensors as in Szász, Hornos, Marsman and Gali (Phys. Rev. B 88, 075202). Each is under its method's name: the screened hybrid HSE06; DD-PBE0, an unscreened hybrid with a share of 1/ε∞ = 0.322 of exact exchange (with ε∞ from r²SCAN in our DFT code); the meta-GGA r²SCAN; or the GGA PBEsol. With less exact exchange a trapped carrier tends to spread further. The cell has 190 sites, on r²SCAN's lattice from our DFT code, with the Γ point alone, a cutoff of 400 eV and the PAW files Al_GW, Ca_sv_GW, N and O. The starting structure and the spin came from an earlier search over sites, shapes and spins, in r²SCAN and HSE06 in our DFT code. HSE06 relaxed it at that spin, aiming at forces under 0.05 eV/Å. Each method was then made self-consistent at that one structure and spin, from HSE06's orbitals. The contact term includes VASP's perturbative term for the core's polarisation at N and O, which VASP finds with a GGA's potential in every method. It leaves out the frozen core's polarisation at Al and Ca. The calculation is scalar-relativistic, with no spin–orbit coupling, and so has no g shift and no orbital term. It has no vibrations either. Nuclear spins, moments and abundances are from EasySpin's table, after Stone (IAEA INDC(NDS)-0658 and 0650).", "lab_check": "For nuclei other than transition-metal guests' own, the method passed its check against 73 measured couplings of 45 centres: HSE06's median error in a coupling's size was 7%, with 65 within 30%. DD-PBE0's was 7%, r²SCAN's 10% and PBEsol's 19%. HSE06's median error in 16 measured quadrupole couplings' sizes was 8%, and 58 of 71 centres had the point group of their source's model. Signs weren't checked, and many of the measured values were read from abstracts or from others' tables. Another 8 measured centres have no finished calculation.", "known_error": "In tests in HSE06 on a few centres, the largest coupling of the atom with the most spin changed by up to 7% in a cell twice as large (5 centres, in SiC, AlN, Si₃N₄ and HfO₂), by up to 3% with a higher cutoff and finer grids (9 centres), and by under 1% when relaxed further (10). In the first two of those tests, weaker couplings changed by up to 11% and 6%. All of those were at the Γ point. For five more centres in smaller cells of InGaZnO₄, In₂O₃ and ZnO, three of them at a mean-value point, the higher cutoff and finer grids changed none by over 4%. In narrower gaps the spin reaches further, and the errors are larger: for Se⁺ in Si, in PBEsol, 512 sites on a mesh changed the nearest Si's coupling by about 20%, and a weaker one by over a factor of two. Each PAW file was tested on a few small radicals or free ions, against all-electron X2C in PySCF in the same functional, with the coupling's operator by our own code. Each isotope below has VASP's error in a for the worst test with s-like spin, and for the worst with pure p or d spin, whose a comes from polarisation alone, where there was such a test. Those errors are percentages of the all-electron HSE06 value, and a positive one lies on the side away from zero. With p or d spin, much of r²SCAN's and PBEsol's difference from HSE06 in a is this error in the core's treatment, so b and the atoms' spins compare the functionals more fairly. The field gradients weren't tested in that way. Quadrupole couplings of B, Zn, Ga, Ge and In may be somewhat off. Searching 61 defects again, with three times the random moves, found a lower state at 7 of their 183 stable charges (4%).", "definitions": "Couplings are for H = S·A·I, with the state's whole spin S, and include the sign of the isotope's magnetic moment. The isotropic part a is the contact term. The axial part b is half of the dipolar principal value of largest size, so an axial tensor has a + 2b along its axis and a − b across it. At g = 2, 28.0 MHz splits a line by 1 mT. Vzz is the electric field gradient's principal value of largest size, and η is |Vxx − Vyy|/|Vzz|. In the methods other than HSE06, b and Vzz are from the principal values whose axes lie nearest to HSE06's. An atom's spin is the net spin, in electrons, of all the space that is nearer to it than to any other atom, so a vacancy's is shared among its neighbours. The parts by angular momentum are those within its PAW sphere, which misses much of a diffuse orbital and can take in some of a neighbour's. Places are in Å from the defect's middle. They and the axes are in the Cartesian frame of the primitive cell below. A small v is a vacancy.", "notes": ["The quadrupole coupling of Al may be somewhat too small, through its PAW file."], "structure_in_HSE06": {"in_words": "One N lies on a 4-fold site of O, with 3 Al at 1.86 to 1.96 Å and 1 Ca at 2.31 Å. One Ca lies on a 6-fold site of Al, with 5 O at 2.07 to 2.29 Å and 1 N at 2.31 Å. Those two atoms are 2.31 Å apart.", "atoms_as_element_x_y_z_spin": ["N 0.38 -0.69 0.84 0.85", "Ca -0.38 0.69 -0.84 0.03", "Al 2.09 -0.68 1.58 0.00", "Al -0.38 -2.12 -0.16 0.00", "Al -0.34 0.73 1.99 0.00", "O -1.44 2.34 -1.50 0.01", "O -1.22 -1.07 -1.53 0.00", "O 1.60 0.82 -1.49 0.01", "O -1.91 0.78 0.82 0.00", "O 0.47 2.02 0.81 0.01", "O 1.32 -1.95 2.91 0.04"]}, "spin_on_all_atoms_by_element": {"HSE06": {"Al": 0.0, "Ca": 0.03, "N": 0.85, "O": 0.12}, "DD-PBE0": {"Al": 0.0, "Ca": 0.03, "N": 0.86, "O": 0.11}, "r²SCAN": {"Al": 0.0, "Ca": 0.03, "N": 0.84, "O": 0.13}, "PBEsol": {"Al": 0.01, "Ca": 0.03, "N": 0.79, "O": 0.18}}, "isotopes": {"¹⁴N": {"I": "1", "γ/2π_MHz/T": 3.078, "Q_barn": 0.02044, "natural_abundance_percent": 99.632, "tests_on_radicals": {"with s-like spin": {"all_electron_a_in_HSE06_MHz": 127, "VASP's_error_percent": {"HSE06": 2, "r²SCAN": 13, "PBEsol": 5}}, "with pure p spin": {"all_electron_a_in_HSE06_MHz": 26.2, "VASP's_error_percent": {"HSE06": 6, "r²SCAN": 67, "PBEsol": 22}}, "VASP's_error_in_b_in_HSE06_percent": 3}}, "⁴³Ca": {"I": "7/2", "γ/2π_MHz/T": -2.869, "Q_barn": -0.0408, "natural_abundance_percent": 0.135, "tests_on_radicals": {"with s-like spin": {"all_electron_a_in_HSE06_MHz": -299, "VASP's_error_percent": {"HSE06": 2, "r²SCAN": 3, "PBEsol": 3}}, "VASP's_error_in_b_in_HSE06_percent": -3}}, "²⁷Al": {"I": "5/2", "γ/2π_MHz/T": 11.103, "Q_barn": 0.1466, "natural_abundance_percent": 100.0, "tests_on_radicals": {"with s-like spin": {"all_electron_a_in_HSE06_MHz": 640, "VASP's_error_percent": {"HSE06": -1, "r²SCAN": -5, "PBEsol": 0}}, "with pure p spin": {"all_electron_a_in_HSE06_MHz": -118, "VASP's_error_percent": {"HSE06": 4, "r²SCAN": 11, "PBEsol": -4}}, "VASP's_error_in_b_in_HSE06_percent": 0}}, "¹⁷O": {"I": "5/2", "γ/2π_MHz/T": -5.774, "Q_barn": -0.0256, "natural_abundance_percent": 0.038, "tests_on_radicals": {"with s-like spin": {"all_electron_a_in_HSE06_MHz": -275, "VASP's_error_percent": {"HSE06": 3, "r²SCAN": 15, "PBEsol": 6}}, "with pure p spin": {"all_electron_a_in_HSE06_MHz": -58.8, "VASP's_error_percent": {"HSE06": 5, "r²SCAN": 69, "PBEsol": 19}}, "VASP's_error_in_b_in_HSE06_percent": 2}}}, "about_the_shells": "No symmetry was imposed on the runs. The approximate point group has those of the crystal's operations that keep the nearby atoms within 0.07 Å (0.2 Å in a flexible network, if its bonds match), and the main spins and their couplings within 15%, in HSE06 or on a mesh if one was run. Spins and tensors are averaged over it, since the supercell and its k-point often have less symmetry than the defect. Where they split like nuclei by more than that, the group found is too low. A shell is the nuclei of one element that lie about as far from the defect's middle and whose principal values match within about 5% of the largest, by symmetry or by chance. Its values are their mean, and its place, neighbours and axis are those of one of them. Only the defect's own atoms, those with the most spin and the most strongly coupled are given, and none that lies nearly as close to the defect's image in the next cell. The values are for one frozen structure, whose spin can be gathered on fewer atoms than ESR finds. A real centre that hops or tunnels between like distortions shows their average, and one on another of the host's sites may differ.", "approximate_point_group": "C1", "shells": [{"nucleus": "¹⁴N", "count": 1, "role": "the defect's own and the one with the most spin in HSE06", "place_Å": "0.38 -0.69 0.84", "neighbours": "3 Al at 1.86 to 1.96 Å and 1 Ca at 2.31 Å", "spin_on_each_atom": {"HSE06": 0.853, "DD-PBE0": 0.863, "r²SCAN": 0.841, "PBEsol": 0.788}, "spin_in_its_sphere_in_HSE06": {"s": 0.019, "p": 0.542}, "isotropic_a_MHz": {"HSE06": 21.2, "DD-PBE0": 22.6, "r²SCAN": 45.9, "PBEsol": 17.4}, "core's_part_of_a_in_HSE06_MHz": -38.7, "axial_b_MHz": {"HSE06": 39.4, "DD-PBE0": 39.7, "r²SCAN": 39.5, "PBEsol": 36.3}, "principal_values_in_HSE06_MHz": [100, -18.3, -18.0], "axis_of_b_in_HSE06": "-0.24 -0.56 0.79", "quadrupole_coupling_eQVzz/h_MHz": {"HSE06": 6.08, "DD-PBE0": 6.13, "r²SCAN": 6.01, "PBEsol": 5.64}, "η_in_HSE06": 0.18}, {"nucleus": "⁴³Ca", "count": 1, "role": "the defect's own", "place_Å": "-0.38 0.69 -0.84", "from_the_nearest_atom_with_the_most_spin_Å": 2.31, "neighbours": "5 O at 2.07 to 2.29 Å and 1 N at 2.31 Å", "spin_on_each_atom": {"HSE06": 0.028, "DD-PBE0": 0.028, "r²SCAN": 0.028, "PBEsol": 0.029}, "spin_in_its_sphere_in_HSE06": {"s": 0.007, "p": 0.007, "d": 0.013}, "isotropic_a_MHz": {"HSE06": -16.7, "DD-PBE0": -17.4, "r²SCAN": -16.2, "PBEsol": -13.0}, "axial_b_MHz": {"HSE06": -4.43, "DD-PBE0": -4.39, "r²SCAN": -4.69, "PBEsol": -4.84}, "principal_values_in_HSE06_MHz": [-25.6, -12.3, -12.3], "axis_of_b_in_HSE06": "-0.43 0.65 -0.62", "quadrupole_coupling_eQVzz/h_MHz": {"HSE06": -4.43, "DD-PBE0": -4.46, "r²SCAN": -4.44, "PBEsol": -4.35}, "η_in_HSE06": 0.25}, {"nucleus": "²⁷Al", "count": 1, "place_Å": "2.09 -0.68 1.58", "from_the_nearest_atom_with_the_most_spin_Å": 1.86, "neighbours": "1 N at 1.86 Å and 5 O at 1.87 to 2.01 Å", "spin_on_each_atom": {"HSE06": 0.0, "DD-PBE0": 0.0, "r²SCAN": -0.002, "PBEsol": 0.001}, "spin_in_its_sphere_in_HSE06": {"s": -0.004, "p": -0.005, "d": 0.002}, "isotropic_a_MHz": {"HSE06": -34.3, "DD-PBE0": -35.3, "r²SCAN": -35.9, "PBEsol": -32.0}, "axial_b_MHz": {"HSE06": 0.78, "DD-PBE0": 0.75, "r²SCAN": 0.62, "PBEsol": 0.84}, "principal_values_in_HSE06_MHz": [-35.3, -34.8, -32.7], "axis_of_b_in_HSE06": "0.98 0.12 0.14", "quadrupole_coupling_eQVzz/h_MHz": {"HSE06": -9.43, "DD-PBE0": -9.5, "r²SCAN": -9.28, "PBEsol": -9.3}, "η_in_HSE06": 0.24}, {"nucleus": "²⁷Al", "count": 1, "place_Å": "-0.38 -2.12 -0.16", "from_the_nearest_atom_with_the_most_spin_Å": 1.9, "neighbours": "5 O at 1.87 to 1.99 Å and 1 N at 1.90 Å", "spin_on_each_atom": {"HSE06": 0.002, "DD-PBE0": 0.001, "r²SCAN": -0.001, "PBEsol": 0.002}, "spin_in_its_sphere_in_HSE06": {"s": -0.003, "p": -0.004, "d": 0.002}, "isotropic_a_MHz": {"HSE06": -29.5, "DD-PBE0": -30.4, "r²SCAN": -31.8, "PBEsol": -27.0}, "axial_b_MHz": {"HSE06": 1.16, "DD-PBE0": 1.16, "r²SCAN": 0.97, "PBEsol": 1.08}, "principal_values_in_HSE06_MHz": [-30.9, -30.4, -27.2], "axis_of_b_in_HSE06": "0.28 0.37 0.88", "quadrupole_coupling_eQVzz/h_MHz": {"HSE06": -5.03, "DD-PBE0": -5.05, "r²SCAN": -5.02, "PBEsol": -5.07}, "η_in_HSE06": 0.78}, {"nucleus": "¹⁷O", "count": 1, "place_Å": "1.32 -1.95 2.91", "from_the_nearest_atom_with_the_most_spin_Å": 2.59, "neighbours": "4 Al at 1.85 to 1.99 Å", "spin_on_each_atom": {"HSE06": 0.038, "DD-PBE0": 0.035, "r²SCAN": 0.043, "PBEsol": 0.054}, "spin_in_its_sphere_in_HSE06": {"s": 0.002, "p": 0.032}, "isotropic_a_MHz": {"HSE06": -13.5, "DD-PBE0": -14.1, "r²SCAN": -15.5, "PBEsol": -10.9}, "core's_part_of_a_in_HSE06_MHz": 5.32, "axial_b_MHz": {"HSE06": -6.89, "DD-PBE0": -6.49, "r²SCAN": -7.83, "PBEsol": -9.07}, "principal_values_in_HSE06_MHz": [-27.3, -6.64, -6.6], "axis_of_b_in_HSE06": "0.45 -0.45 0.77", "quadrupole_coupling_eQVzz/h_MHz": {"HSE06": 2.39, "DD-PBE0": 2.45, "r²SCAN": 2.2, "PBEsol": 1.97}, "η_in_HSE06": 0.53}, {"nucleus": "²⁷Al", "count": 1, "place_Å": "-0.34 0.73 1.99", "from_the_nearest_atom_with_the_most_spin_Å": 1.96, "neighbours": "5 O at 1.88 to 1.97 Å and 1 N at 1.96 Å", "spin_on_each_atom": {"HSE06": -0.002, "DD-PBE0": -0.002, "r²SCAN": -0.004, "PBEsol": -0.001}, "spin_in_its_sphere_in_HSE06": {"s": -0.002, "p": -0.004}, "isotropic_a_MHz": {"HSE06": -21.1, "DD-PBE0": -21.7, "r²SCAN": -22.4, "PBEsol": -19.6}, "axial_b_MHz": {"HSE06": 1.1, "DD-PBE0": 1.08, "r²SCAN": 0.91, "PBEsol": 1.03}, "principal_values_in_HSE06_MHz": [-22.2, -22.1, -18.9], "axis_of_b_in_HSE06": "-0.37 0.87 0.33", "quadrupole_coupling_eQVzz/h_MHz": {"HSE06": -5.41, "DD-PBE0": -5.43, "r²SCAN": -5.36, "PBEsol": -5.46}, "η_in_HSE06": 0.34}, {"nucleus": "¹⁷O", "count": 1, "place_Å": "-1.28 -0.67 2.89", "from_the_nearest_atom_with_the_most_spin_Å": 2.63, "neighbours": "4 Al at 1.85 to 1.97 Å", "spin_on_each_atom": {"HSE06": 0.023, "DD-PBE0": 0.022, "r²SCAN": 0.025, "PBEsol": 0.03}, "spin_in_its_sphere_in_HSE06": {"s": 0.001, "p": 0.019}, "isotropic_a_MHz": {"HSE06": -11.2, "DD-PBE0": -11.6, "r²SCAN": -12.2, "PBEsol": -9.09}, "core's_part_of_a_in_HSE06_MHz": 3.01, "axial_b_MHz": {"HSE06": -4.19, "DD-PBE0": -4.01, "r²SCAN": -4.61, "PBEsol": -5.12}, "principal_values_in_HSE06_MHz": [-19.5, -6.98, -6.96], "axis_of_b_in_HSE06": "-0.64 0.13 0.76", "quadrupole_coupling_eQVzz/h_MHz": {"HSE06": 2.23, "DD-PBE0": 2.23, "r²SCAN": 2.11, "PBEsol": 2.07}, "η_in_HSE06": 0.4}, {"nucleus": "¹⁷O", "count": 1, "place_Å": "0.47 2.02 0.81", "from_the_nearest_atom_with_the_most_spin_Å": 2.72, "neighbours": "3 Al at 1.81 to 1.93 Å and 1 Ca at 2.29 Å", "spin_on_each_atom": {"HSE06": 0.011, "DD-PBE0": 0.01, "r²SCAN": 0.012, "PBEsol": 0.015}, "spin_in_its_sphere_in_HSE06": {"s": 0.001, "p": 0.009}, "isotropic_a_MHz": {"HSE06": -4.03, "DD-PBE0": -4.12, "r²SCAN": -4.59, "PBEsol": -3.37}, "core's_part_of_a_in_HSE06_MHz": 1.39, "axial_b_MHz": {"HSE06": -2.13, "DD-PBE0": -2.02, "r²SCAN": -2.4, "PBEsol": -2.75}, "principal_values_in_HSE06_MHz": [-8.29, -1.94, -1.85], "axis_of_b_in_HSE06": "-0.08 1.00 -0.05", "quadrupole_coupling_eQVzz/h_MHz": {"HSE06": 3.31, "DD-PBE0": 3.32, "r²SCAN": 3.2, "PBEsol": 3.13}, "η_in_HSE06": 0.62}], "agreement_between_methods": {"about": "Each is against HSE06. The overlap is 1 − Σ|s − s′|/Σ(|s| + |s′|) over all atoms, and is 1 where their spins are the same. The counts and the mean are over the shells above that have a principal value of 5 MHz or more in HSE06, and the mean is of the changes' sizes, in the principal value whose axis lies nearest to that of HSE06's largest.", "DD-PBE0": {"overlap_of_the_atoms'_spins": 0.99, "shells_with_the_same_sign_of_a": "8 of 8", "same_strongest_shell": true, "mean_change_in_the_largest_principal_value_percent": 2}, "r²SCAN": {"overlap_of_the_atoms'_spins": 0.98, "shells_with_the_same_sign_of_a": "8 of 8", "same_strongest_shell": true, "mean_change_in_the_largest_principal_value_percent": 10}, "PBEsol": {"overlap_of_the_atoms'_spins": 0.94, "shells_with_the_same_sign_of_a": "8 of 8", "same_strongest_shell": true, "mean_change_in_the_largest_principal_value_percent": 7}}, "host_crystal": {"space_group": "R-3c", "primitive_cell_Å": ["-4.7596 0.0000 0.0000", "2.3798 -4.1219 0.0000", "-2.3798 1.3740 4.3321"], "supercell_matrix": [[-2, -3, -1], [0, 2, -1], [3, 0, -1]], "nearest_image_Å": 12.7}, "run_times": ["a rough start in PBEsol or PBEsol+U, an HSE06 relaxation, and the couplings in HSE06 and then in the three other methods, in VASP (190 atoms): 3,032 s on 16 vCPUs (AMD EPYC)."]}